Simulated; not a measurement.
{"step": "AlH(CH3)Cl* → AlHCl* + CH3*", "face": "NiAl(100)", "about": "Part of a network of reactions for the thermal atomic layer deposition of NiAl on itself. The slab was cut from the crystal at rev-vdW-DF2's lattice (a = 2.881 Å), and is 8.6 Å thick, with its lowest 57% of atoms held and Al outermost. In rev-vdW-DF2 its surface energy is 26% above that of the lowest face that was tried, (110), at chemical potentials midway between those of the film's equilibria with its two neighbouring solids. In rev-vdW-DF2's tests of this slab with Cl, CO and an adatom, a finer k-mesh than the energies' moved an energy of adsorption by up to 0.02 eV (1.4%), a wider cell (where the site was the same) by 0.007 eV (0.4%), and more held layers by 0.03 eV (1.9%), where the percentages are of those energies' mean size.", "method": "Plane-wave PAW DFT in our DFT code. rev-vdW-DF2 made the structures and vibrations, from starts that learned potentials proposed, and r²SCAN+rVV10, optB88-vdW and RPBE are single points on those structures. optB88-vdW is close kin to rev-vdW-DF2, so their agreement shows little, and RPBE has no dispersion, so it binds large fragments too weakly. A star marks what is adsorbed. Each fragment is alone in its cell on a clean face, where a film that grows is crowded and rough. Energies are electronic, with no zero-point energy unless they say so. The slab is Al48Ni36, with its lowest 48 atoms held, in a cell of 1.00 nm² by 25 Å, with a dipole correction. Its k-mesh is 2×2 shifted for structures and 3×3 shifted for energies, which are extrapolated from a Gaussian smearing of 0.2 eV. Each energy had a search for lower electronic states. rev-vdW-DF2's also tested for a magnet, and the other methods have spin only where it found one. Wavenumbers are with the slab held still, so by the reduced mass the stretch of a bond to one of its atoms is too low, by up to about half where that atom is much the lighter. Reactants and products are each at their lowest found, and apart, from runs that aren't among those timed here. Free molecules and solids were relaxed in rev-vdW-DF2 too, in cells and meshes of their own, and each method has one cutoff for them and the slab. Atoms count as bonded within 1.22 times the sum of their covalent radii plus 0.1 Å, and hollows of different stacking aren't told apart.", "search": "The learned potential PET-MAD began 18 scans and 40 guesses with the bonds half made, and refined the lowest, which it also tried at 24 other places. Another learned potential climbed from 32 copies of the lowest tops. DFT tried 2 of the lowest paths, and a lower one may exist. Moves between sites and conformers are taken to be faster than the step. One calculator jumped between all these structures, which is the likely cause of any warning on its trajectory's energy.", "known_errors": ["Against 15 barriers of small molecules on Ru, Rh, Ir and NiAl, derived from measurements (three are those of functionals that match molecular beams, one of them RPBE), the mean absolute error was 0.41 eV (46% of the mean size) in rev-vdW-DF2, 0.50 (55%) in r²SCAN+rVV10, 0.35 (39%) in optB88-vdW and 0.16 (18%) in RPBE. On average rev-vdW-DF2 put the 7 from the gas 0.56 eV (77%) too low, the 5 splittings on the surface 0.29 eV (31%) too low and the 3 recombinations 0.28 eV (22%) too high. In rev-vdW-DF2, 29 differences between them of over 0.2 eV (0.87 on average) were 58% off, and 86% had the right sign. So rev-vdW-DF2 missed our pass mark (0.2 eV and 25%, with differences under 50% off and 85% right in sign). RPBE met it. Trends between faces are barely tested. No measured case had a halogen, a precursor or a large ligand, or was on Mo or a silicide.", "In all 26 whole reactions that were checked against tabulated enthalpies (of metal halides, carbonyls and RuO₄), all four methods put the way from the gaseous precursor to the film too far uphill, by a mean 1.6 to 1.9 eV a molecule (47% to 57% of the mean size). Their spread doesn't show this error, and how it's shared among the steps is unknown.", "A random 162 steps were searched again on PET-MAD alone, about three times as hard and from another seed. In rev-vdW-DF2 its top was over 0.1 eV lower (about 14% of a typical barrier) in 24, and that much higher in 11. Only 10 of the lower ones were converged saddles that lead to the products, and those were at most 0.5 eV lower.", "As a test of the program alone, VASP made r²SCAN+rVV10 single points on the same structures for 1099 steps of smaller fragments without spin. Its barriers differed from our DFT code's by a mean 0.004 eV (0.6% of their mean size), and by at most 0.03."], "outcome": "The top is a saddle that was converged on DFT's forces, with a negative curvature along its mode. DFT relaxations from its two sides gave the structures before and after it. Those could stop at 0.05 eV/Å, so either may be a shelf and no true minimum.", "top_above_the_reactants_eV": {"rev-vdW-DF2": 0.48, "r²SCAN+rVV10": 0.5, "optB88-vdW": 0.51, "RPBE": 0.48, "range": "0.03 eV, 6% of their mean size (0.03 eV without RPBE)"}, "top_above_the_free_molecule_eV": {"rev-vdW-DF2": -2.06, "r²SCAN+rVV10": -2.28, "optB88-vdW": -2.05, "RPBE": -1.38, "range": "0.90 eV, 46% of their mean size (0.23 eV without RPBE)", "signs": "agree"}, "reaction_energy_eV": {"rev-vdW-DF2": -0.16, "r²SCAN+rVV10": -0.16, "optB88-vdW": -0.16, "RPBE": -0.29, "range": "0.13 eV, 68% of their mean size (0.00 eV without RPBE)", "signs": "agree"}, "rates": {"about": "By transition-state theory, at kT/h over the highest in free energy of the top and the two sides, with no tunnelling, diffusion or count of equivalent paths. Where two fragments meet, a constant is per site, and is to be multiplied by both coverages. The adsorbate's atoms vibrate harmonically on a rigid slab, with imaginary modes and those under 50 cm⁻¹ raised to that, which understates the entropy of what is loosely bound.", "°C": [200, 300, 400], "forward": {"rev-vdW-DF2_zero_point_change_to_the_top_eV": -0.03, "rev-vdW-DF2_prefactor_over_the_top_at_300_°C_per_s": "2.2e+12", "log10_rate_constant_per_s": {"rev-vdW-DF2": [7.6, 8.4, 9.0], "r²SCAN+rVV10": [7.3, 8.2, 8.8], "optB88-vdW": [7.2, 8.2, 8.8], "RPBE": [7.6, 8.4, 9.0], "range": [0.4, 0.2, 0.2], "range_without_RPBE": [0.4, 0.2, 0.2]}}, "backward": {"rev-vdW-DF2_zero_point_change_to_the_top_eV": 0.0, "rev-vdW-DF2_prefactor_over_the_top_at_300_°C_per_s": "7.2e+11", "log10_rate_constant_per_s": {"rev-vdW-DF2": [5.2, 6.3, 7.2], "r²SCAN+rVV10": [4.9, 6.1, 6.9], "optB88-vdW": [4.8, 6.1, 6.9], "RPBE": [3.7, 5.2, 6.1], "range": [1.5, 1.1, 1.1], "range_without_RPBE": [0.4, 0.2, 0.3]}}, "from_the_gas": {"about": "Of an ideal gas that is trapped at every collision, and then either leaves or takes this step, on 15 sites a nm².", "collisions_per_site_and_s_at_10_Pa": [9100.0, 8300.0, 7600.0], "log10_chance_per_collision": {"rev-vdW-DF2": [0.0, 0.0, 0.0], "r²SCAN+rVV10": [0.0, 0.0, 0.0], "optB88-vdW": [0.0, 0.0, 0.0], "RPBE": [0.0, 0.0, 0.0], "range": [0.0, 0.0, 0.0], "range_without_RPBE": [0.0, 0.0, 0.0]}}}, "in_rev-vdW-DF2": {"apart": {"AlH(CH3)Cl*": "Al to 2 Al; Cl to 1 Al; H to 1 Al", "AlHCl*": "Al to 4 Al; H to 1 Al", "CH3*": "C to 1 Al"}, "along_the_path": {"before": {"eV_against_the_top_on_the_structures_mesh": -0.02, "parting_Al1–C2_Å": 2.23, "bonded": "Al to 4 Al; C to 1 Al; H to 1 Al"}, "top": {"eV_against_the_top_on_the_structures_mesh": 0.0, "parting_Al1–C2_Å": 2.54, "bonded": "Al to 4 Al; C to 1 Al; H to 1 Al"}, "after": {"eV_against_the_top_on_the_structures_mesh": -0.04, "parting_Al1–C2_Å": 3.08, "bonded": "Al to 3 Al; C to 1 Al; H to 1 Al"}}, "at_the_top": {"bonds_to_the_slab_Å": {"Al1–Al(s)": [2.66, 2.69, 2.91, 2.95], "C2–Al(s)": [2.06], "H7–Al(s)": [1.7]}, "own_bonds_Å": {"Al1–C2": 2.54, "C2–H3": 1.1, "C2–H4": 1.11, "C2–H5": 1.1, "Al1–Cl6": 2.13, "Al1–H7": 1.82}, "bader_charge_e": -1.25, "bader_charges_e": {"Al1": 1.17, "C2": -0.82, "H3": 0.02, "H4": 0.01, "H5": 0.01, "Cl6": -0.81, "H7": -0.82}, "work_function_eV": {"clean": 4.22, "with_it": 4.83}, "largest_move_of_a_slab_atom_Å": 0.15, "wavenumbers_cm-1": "79i 49 61 123 132 142 161 208 415 493 540 618 651 978 1196 1371 1396 1454 2872 2932 2998", "structure_Å": "Al1 0.00 0.00 1.95; C2 -2.49 -0.38 2.20; H3 -2.38 -1.38 2.65; H4 -3.58 -0.14 2.23; H5 -2.07 0.36 2.90; Cl6 0.42 -0.01 4.04; H7 -0.57 1.70 1.68; Al(s) -0.70 2.06 0.02; Al(s) 1.76 0.43 0.00; Al(s) -2.31 -0.37 0.15; Al(s) 0.13 -1.91 0.05"}}, "notes": ["No barrier was sought between the gas and its adsorbed state."], "run_times": ["a search for a fragment's poses with the learned potential PET-MAD (91 atoms): 503 s on 16 vCPUs (AMD EPYC).", "a search for a step's saddles with the learned potential PET-MAD (91 atoms): 1,222 s on 16 vCPUs (AMD EPYC).", "rev-vdW-DF2 search for a saddle and its ends in our DFT code, with the learned potential PET-MAD choosing the steps (91 atoms): 487 s on 16 vCPUs (AMD EPYC).", "rev-vdW-DF2 relaxation of a slab in our DFT code (84 atoms): 53 s on 16 vCPUs (Intel Xeon).", "rev-vdW-DF2 single point on a slab in our DFT code, with a search for lower electronic states, 3 runs (84 to 91 atoms): 25 to 516 s each on 16 vCPUs (AMD EPYC, Intel Xeon).", "r²SCAN+rVV10 single point on a slab in our DFT code, with a search for lower electronic states, 2 runs (84 to 91 atoms): 136 to 214 s each on 16 vCPUs (AMD EPYC, Intel Xeon).", "optB88-vdW single point on a slab in our DFT code, with a search for lower electronic states, 2 runs (84 to 91 atoms): 37 to 104 s each on 16 vCPUs (AMD EPYC, Intel Xeon).", "RPBE single point on a slab in our DFT code, with a search for lower electronic states, 2 runs (84 to 91 atoms): 28 to 58 s each on 16 vCPUs (AMD EPYC, Intel Xeon).", "searches for saddles and their ends with a learned potential, and not DFT (91 atoms): 11 s on one shared H100.", "rev-vdW-DF2 force constants of an adsorbate by finite differences in our DFT code, 2 runs (91 atoms): 332 to 403 s each on 16 vCPUs (AMD EPYC, Intel Xeon)."]}